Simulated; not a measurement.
{"formula": "Ba4P2O", "space_group": "I4/mmm", "property": "surface energy and band edges", "of": {"face": "(1 1 2)", "termination": "half a plane of Ba, with Ba at 0.48 Å beneath it as cut"}, "method": {"name": "r²SCAN+rVV10 on a slab, with HSE06 for the band edges that are marked so", "program": "dft", "known_error": "In our tests on ten faces, ionisation energies were on average 0.4 eV off in HSE06 and 0.8 in r²SCAN, and up to 1.1 and 1.7 too low (MgO), and seven faces' affinities 0.3 and 0.4 eV off on average, and up to 0.9 and 1.2; the surface energy is untested."}, "notes": ["The cut leaves half of one plane on each side, and a face that ends in a whole plane can have very different values.", "The cut breaks 15.1 Ba–P (3.17 to 3.67 Å) and 3.0 Ba–O (2.55 Å) bonds per nm², for the two new faces together.", "The slab is bare and stoichiometric. A learned potential (PET-OMat) chose its cut and starting positions, from which r²SCAN+rVV10 relaxed it, with its middle held. A reconstruction may have been missed."], "caution": "Some of these results are doubtful; see the notes after them.", "values": {"surface_energy_J_per_m2": null, "ionisation_energy_eV": 2.32, "electron_affinity_eV": 1.4, "ionisation_energy_hse06_eV": 2.43, "electron_affinity_hse06_eV": 1.15, "gap_at_face_eV": 0.92, "tensile_surface_stress_averaged_over_directions_N_per_m": 0.4, "outer_atoms_move_out_from_slab_middle_A": {"Ba": -0.25}}, "structure": {"cell": {"a": 5.099, "c": 16.866}, "sites": [["Ba", "4c", 0, 0.5, 0], ["Ba", "4e", 0, 0, 0.1768], ["P", "4e", 0, 0, 0.3647], ["O", "2a", 0, 0, 0]], "relaxed_in": "r²SCAN+rVV10", "starting_structure": "a calculated one from the Alexandria database", "slab": {"atoms": 42, "thickness_A": 19.9, "surface_cell": {"a": 7.21, "b": 9.17, "gamma": 90.0}}}, "ground_state": {"method": "r²SCAN+rVV10", "program": "dft", "energy_above_hull_meV_per_atom": 12, "magnetic_order": "none"}, "notes_on_the_results": {"notes": ["Relaxed in a learned potential, the crystal would itself distort in this face's cell. That may have lowered the surface energy by up to 0.09 J/m², so it isn't given as a value. The slab's free planes may have distorted too, so its other values are less sure.", "Another cut of this face, which the learned potential puts about as low or lower, wasn't calculated to the end or failed a check.", "The remaining notes are on the crystal's structure and ground state.", "The crystal lies 12 meV per atom above another structure of this formula, one from the Materials Project in space group Cmce.", "At its size, the gap in r²SCAN+rVV10 is typically 20 to 40% too narrow, by our tests, and can be under half the real one."]}, "run_times": {"this_property": ["The learned potential PET-OMat, first guess at the structure, which DFT may not use (7 atoms): 10 s on 4 vCPUs (AMD EPYC).", "The learned potential PET-OMat, screening and relaxations of candidate slabs, 4 runs (at most 128 atoms): from 33 s (1 face) to 6.5 min (14 faces) on 16 vCPUs, summing to 9.0 min.", "r²SCAN+rVV10 single point, 13 runs: from 9 s (42 atoms, 4 k-points, cell with vacuum) to 98 s (56 atoms, 8 k-points, cell with vacuum) on 16 vCPUs, summing to 8.1 min.", "r²SCAN+rVV10 single point, 8 runs: from 25 s (7 atoms, 144 k-points) to 80 s (21 atoms, 8 k-points, cell with vacuum) on 4 vCPUs (Intel Xeon), summing to 6.3 min.", "r²SCAN+rVV10 relaxation in a fixed cell, 10 runs (cell with vacuum): from 8 s (21 atoms, 25 k-points, 4 steps) to 3.9 min (70 atoms, 10 k-points, 8 steps) on 16 vCPUs, summing to 12 min.", "r²SCAN+rVV10 single point with band energies, 5 runs (cell with vacuum): from 13 s (21 atoms, 36 k-points, bands at 17 k-points) to 1.7 min (84 atoms, 8 k-points, bands at 12 k-points) on 16 vCPUs (AMD EPYC), summing to 5.5 min.", "r²SCAN+rVV10 single point with band energies, 2 runs (7 atoms, bands at 1 k-point): 7 s (64 k-points) and 8 s (147 k-points) on 4 vCPUs (Intel Xeon).", "HSE06 single point with band energies (7 atoms, 64 k-points, bands at 3 k-points): 13 s on 16 vCPUs (AMD EPYC).", "HSE06 single point, 5 runs (cell with vacuum): from 32 s (21 atoms, 8 k-points) to 4.6 min (42 atoms, 4 k-points) on 16 vCPUs, summing to 10 min.", "Together these used 12 vCPU-hours.", "These runs were for 5 cuts of its faces together."]}}